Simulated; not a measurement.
{"formula": "FeAl2(PO4)3", "space_group": "P1", "property": "band gap and magnetic moments under pressure", "method": {"name": "r²SCAN+U (U = 2.5 eV on Fe), from cells of slightly less and more volume with the shape and atoms relaxed, at 0 K", "program": "dft", "known_error": "In our tests of r²SCAN on nine mostly stiff crystals without moments, the gap's dE/d ln V was on average 1.0 eV from the measured one and its dE/dP 7 meV per GPa, though a soft crystal's error per GPa can be many times that, and those tests say nothing of a magnet's slopes."}, "notes": ["The remaining notes are on the crystal's structure and ground state.", "In our tests on oxides, the gap in r²SCAN with a U missed measured ones by 0.5 eV on average, and was about as often too wide as too narrow.", "r²SCAN+U can choose the wrong magnetic order, or give one to a crystal that really has none."], "caution": "Some of these results are doubtful; see the notes after them.", "values": {"gap_slope_with_pressure_meV_per_GPa": 18.0, "gap_slope_with_log_volume_eV": -0.2, "least_direct_gap_slope_with_log_volume_eV": null, "log_moment_slope_with_log_volume": 0.01, "hydrostatic_bulk_modulus_GPa": 11.1}, "structure": {"cell": {"a": 5.046, "b": 7.031, "c": 15.166, "alpha": 90.06, "beta": 89.86, "gamma": 90.09}, "sites": [["Fe", "1a", -0.0157, 0.0023, 0.0017], ["Fe", "1a", -0.0118, 1.001, 0.3374], ["Al", "1a", 0.0013, 0.9958, 0.6698], ["Al", "1a", 0.6008, 0.4977, 0.4687], ["Al", "1a", 0.6036, 0.4999, 0.7972], ["Al", "1a", 0.6049, 0.5019, 0.1324], ["P", "1a", 0.1031, 0.7458, 0.5079], ["P", "1a", 0.1057, 0.7471, 0.8332], ["P", "1a", 0.1074, 0.7475, 0.1702], ["P", "1a", 0.4846, 0.2583, 0.2995], ["P", "1a", 0.481, 0.2575, 0.9645], ["P", "1a", 0.5005, 0.2438, 0.632], ["O", "1a", 0.0372, 0.9238, 0.7791], ["O", "1a", 0.0387, 0.9282, 0.1186], ["O", "1a", 0.0387, 0.9237, 0.4537], ["O", "1a", 0.0656, 0.7957, 0.6053], ["O", "1a", 0.0681, 0.7942, 0.9311], ["O", "1a", 0.069, 0.7888, 0.2686], ["O", "1a", 0.1876, 0.2173, 0.3103], ["O", "1a", 0.1833, 0.2188, 0.975], ["O", "1a", 0.2125, 0.1844, 0.6462], ["O", "1a", 0.3902, 0.6867, 0.4919], ["O", "1a", 0.3941, 0.6918, 0.8166], ["O", "1a", 0.3958, 0.6934, 0.153], ["O", "1a", 0.5399, 0.3019, 0.5359], ["O", "1a", 0.5422, 0.3146, 0.2042], ["O", "1a", 0.5398, 0.3133, 0.8692], ["O", "1a", 0.5652, 0.4147, 0.6905], ["O", "1a", 0.5639, 0.4207, 0.025], ["O", "1a", 0.5654, 0.4226, 0.36], ["O", "1a", 0.6303, 0.0741, 0.9873], ["O", "1a", 0.6358, 0.0758, 0.3223], ["O", "1a", 0.6789, 0.075, 0.6538], ["O", "1a", 0.9231, 0.5794, 0.4829], ["O", "1a", 0.9282, 0.5794, 0.8081], ["O", "1a", 0.9299, 0.5814, 0.1425]], "relaxed_in": "r²SCAN+U (U = 2.5 eV on Fe)", "starting_structure": "a calculated one from the Materials Project"}, "ground_state": {"method": "r²SCAN+U", "program": "dft", "energy_above_hull_meV_per_atom": 15, "band_gap_eV": 3.43, "magnetic_order": "antiferromagnetic"}, "notes_on_the_results": {"notes": ["With 2% less and more volume (steps of 0.02 in ln V), and the shape and atoms relaxed, in the same magnetic order, the pressure changes by +0.23 and −0.21 GPa, which is a bulk modulus of 11.1 GPa. Each 1% of volume changes a by 0.30%, b by 0.39% and c by 0.31%, and the angles too.", "The r²SCAN+U gap changes by +3 meV when squeezed and by −5 meV when stretched, so dE/d ln V is −0.20 eV and dE/dP is 18.0 meV per GPa.", "The least direct gap is given no slope, since the cell folds the bands of a smaller one.", "The integral of the spin density's size, which is 0.28 μB per atom, changes by −0.02% when squeezed and by +0.01% when stretched, so d ln m/d ln V is 0.01.", "A slope of under 1 eV in the volume is within the method's error, so even its sign is unsure."]}, "run_times": {"this_property": ["r²SCAN+U relaxation in a fixed cell, 9 runs (72 atoms, 40 k-points, spin-polarised): from 2.5 min (3 steps) to 5.1 min (5 steps) on 16 vCPUs (AMD EPYC), summing to 33 min.", "r²SCAN+U single point with band energies, 3 runs (72 atoms, 40 k-points, bands at 41 k-points, spin-polarised): 3.1 to 3.7 min each on 16 vCPUs (AMD EPYC), summing to 10 min.", "Together these used 12 vCPU-hours."]}}